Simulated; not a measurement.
{"step": "IrO(CH2CHCHCH2)* → IrO* + CH2CHCHCH2*", "face": "Ir(211)", "about": "Part of a network of reactions for the thermal atomic layer deposition of Ir on itself. The slab was cut from the crystal at rev-vdW-DF2's lattice (a = 3.859 Å), and is 8.5 Å thick, with its lowest 50% of atoms held. It has (111) terraces three atoms wide, between (100) steps. In rev-vdW-DF2's tests of this slab with Cl, CO and an adatom, a finer k-mesh than the energies' moved an energy of adsorption by up to 0.008 eV (0.4%), a wider cell (where the site was the same) by 0.009 eV (0.5%), and more held layers by 0.02 eV (1.2%), where the percentages are of those energies' mean size.", "method": "Plane-wave PAW DFT in our DFT code. rev-vdW-DF2 made the structures and vibrations, from starts that learned potentials proposed, and r²SCAN+rVV10, optB88-vdW and RPBE are single points on those structures. optB88-vdW is close kin to rev-vdW-DF2, so their agreement shows little, and RPBE has no dispersion, so it binds large fragments too weakly. A star marks what is adsorbed. Each fragment is alone in its cell on a clean face, where a film that grows is crowded and rough. Energies are electronic, with no zero-point energy unless they say so. The slab is Ir72, with its lowest 36 atoms held, in a cell of 1.09 nm² by 25 Å, with a dipole correction. Its k-mesh is 2×2 shifted for structures and 3×3 shifted for energies, which are extrapolated from a Gaussian smearing of 0.2 eV. Each energy had a search for lower electronic states. rev-vdW-DF2's also tested for a magnet, and the other methods have spin only where it found one. Wavenumbers are with the slab held still, so by the reduced mass the stretch of a bond to one of its atoms is too low, by up to about half where that atom is much the lighter. Reactants and products are each at their lowest found, and apart, from runs that aren't among those timed here. Atoms count as bonded within 1.22 times the sum of their covalent radii plus 0.1 Å, and hollows of different stacking aren't told apart.", "search": "The learned potential PET-MAD began 32 scans, and refined the lowest, which it also tried at 24 other places. Another learned potential climbed from 32 copies of the lowest tops. A second search began from a low pose of IrO(CH2CHCHCH2)* that DFT had relaxed. DFT tried 3 of the lowest paths, and a lower one may exist. Moves between sites and conformers are taken to be faster than the step. One calculator jumped between all these structures, which is the likely cause of any warning on its trajectory's energy.", "known_errors": ["Against 15 barriers of small molecules on Ru, Rh, Ir and NiAl, derived from measurements (three are those of functionals that match molecular beams, one of them RPBE), the mean absolute error was 0.41 eV (46% of the mean size) in rev-vdW-DF2, 0.50 (55%) in r²SCAN+rVV10, 0.35 (39%) in optB88-vdW and 0.16 (18%) in RPBE. On average rev-vdW-DF2 put the 7 from the gas 0.56 eV (77%) too low, the 5 splittings on the surface 0.29 eV (31%) too low and the 3 recombinations 0.28 eV (22%) too high. In rev-vdW-DF2, 29 differences between them of over 0.2 eV (0.87 on average) were 58% off, and 86% had the right sign. So rev-vdW-DF2 missed our pass mark (0.2 eV and 25%, with differences under 50% off and 85% right in sign). RPBE met it. Trends between faces are barely tested. No measured case had a halogen, a precursor or a large ligand, or was on Mo or a silicide.", "In all 26 whole reactions that were checked against tabulated enthalpies (of metal halides, carbonyls and RuO₄), all four methods put the way from the gaseous precursor to the film too far uphill, by a mean 1.6 to 1.9 eV a molecule (47% to 57% of the mean size). Their spread doesn't show this error, and how it's shared among the steps is unknown.", "A random 162 steps were searched again on PET-MAD alone, about three times as hard and from another seed. In rev-vdW-DF2 its top was over 0.1 eV lower (about 14% of a typical barrier) in 24, and that much higher in 11. Only 10 of the lower ones were converged saddles that lead to the products, and those were at most 0.5 eV lower.", "As a test of the program alone, VASP made r²SCAN+rVV10 single points on the same structures for 1099 steps of smaller fragments without spin. Its barriers differed from our DFT code's by a mean 0.004 eV (0.6% of their mean size), and by at most 0.03."], "outcome": "The top is a saddle that was converged on DFT's forces, with a negative curvature along its mode. DFT relaxations from its two sides gave the structures before and after it. Those could stop at 0.05 eV/Å, so either may be a shelf and no true minimum.", "top_above_the_reactants_eV": {"rev-vdW-DF2": 0.5, "r²SCAN+rVV10": 0.48, "optB88-vdW": 0.5, "RPBE": 0.49, "range": "0.02 eV, 4% of their mean size (0.02 eV without RPBE)"}, "reaction_energy_eV": {"rev-vdW-DF2": -0.78, "r²SCAN+rVV10": -0.81, "optB88-vdW": -0.77, "RPBE": -1.03, "range": "0.26 eV, 31% of their mean size (0.04 eV without RPBE)", "signs": "agree"}, "rates": {"about": "By transition-state theory, at kT/h over the highest in free energy of the top and the two sides, with no tunnelling, diffusion or count of equivalent paths. Where two fragments meet, a constant is per site, and is to be multiplied by both coverages. The adsorbate's atoms vibrate harmonically on a rigid slab, with imaginary modes and those under 50 cm⁻¹ raised to that, which understates the entropy of what is loosely bound.", "°C": [200, 300, 400], "forward": {"rev-vdW-DF2_zero_point_change_to_the_top_eV": -0.02, "rev-vdW-DF2_prefactor_over_the_top_at_300_°C_per_s": "9.9e+12", "log10_rate_constant_per_s": {"rev-vdW-DF2": [7.8, 8.8, 9.4], "r²SCAN+rVV10": [8.1, 9.0, 9.6], "optB88-vdW": [7.8, 8.8, 9.4], "RPBE": [7.9, 8.8, 9.5], "range": [0.3, 0.2, 0.2], "range_without_RPBE": [0.3, 0.2, 0.2]}}, "backward": {"rev-vdW-DF2_zero_point_change_to_the_top_eV": 0.0, "rev-vdW-DF2_prefactor_over_the_top_at_300_°C_per_s": "2.2e+12", "log10_rate_constant_per_s": {"rev-vdW-DF2": [-1.2, 1.1, 2.8], "r²SCAN+rVV10": [-1.4, 1.0, 2.7], "optB88-vdW": [-1.1, 1.2, 2.9], "RPBE": [-3.8, -1.0, 1.0], "range": [2.7, 2.2, 1.9], "range_without_RPBE": [0.3, 0.2, 0.2]}}}, "in_rev-vdW-DF2": {"apart": {"IrO(CH2CHCHCH2)*": "Ir to 5 Ir; C to 1 Ir (×2); O to 1 Ir", "IrO*": "Ir to 5 Ir", "CH2CHCHCH2*": "C to 1 Ir (×4)"}, "along_the_path": {"before": {"eV_against_the_top_on_the_structures_mesh": -0.15, "parting_Ir1–C2_Å": 2.12, "bonded": "Ir to 5 Ir; C to 1 Ir (×3); O to 1 Ir"}, "top": {"eV_against_the_top_on_the_structures_mesh": 0.0, "parting_Ir1–C2_Å": 2.27, "bonded": "Ir to 5 Ir; C to 1 Ir (×4); O to 1 Ir"}, "after": {"eV_against_the_top_on_the_structures_mesh": -0.13, "parting_Ir1–C2_Å": 2.83, "bonded": "Ir to 5 Ir; C to 1 Ir (×4); O to 1 Ir"}}, "at_the_top": {"bonds_to_the_slab_Å": {"Ir1–Ir(s)": [2.6, 2.61, 2.63, 2.63, 2.76], "C2–Ir(s)": [2.48], "C5–Ir(s)": [2.13], "C7–Ir(s)": [2.22], "C9–Ir(s)": [2.14], "O12–Ir(s)": [2.06]}, "own_bonds_Å": {"Ir1–C2": 2.27, "C2–C5": 1.47, "C5–C7": 1.48, "C7–C9": 1.43, "Ir1–O12": 1.86}, "bader_charge_e": -0.42, "bader_charges_e": {"Ir1": 0.43, "C2": -0.14, "C5": -0.08, "C7": -0.07, "C9": -0.11, "O12": -0.75}, "work_function_eV": {"clean": 5.53, "with_it": 4.75}, "d_band_centre_of_the_bonded_atoms_when_clean_eV": -2.07, "largest_move_of_a_slab_atom_Å": 0.19, "wavenumbers_cm-1": "128i 80 91 103 117 126 154 273 324 348 375 448 526 536 626 691 745 818 848 887 926 945 1009 1063 1137 1204 1338 1356 1384 1449 2951 3014 3024 3048 3052 3094", "structure_Å": "Ir1 0.00 0.00 0.79; C2 0.03 -1.60 2.40; H3 1.03 -1.28 2.72; H4 -0.79 -1.19 3.00; C5 -0.09 -3.04 2.15; H6 -1.01 -3.51 2.50; C7 1.08 -3.96 2.16; H8 0.87 -4.96 2.54; C9 2.44 -3.55 2.03; H10 2.70 -2.48 1.98; H11 3.22 -4.18 2.46; O12 1.06 1.40 1.41; Ir(s) -1.02 1.03 -1.41; Ir(s) 1.17 -0.75 -1.42; Ir(s) 1.51 1.89 -0.54; Ir(s) -2.41 -0.74 0.03; Ir(s) -0.32 -2.49 0.11; Ir(s) 1.82 -4.22 0.09"}}, "run_times": ["a search for a fragment's poses with the learned potential PET-MAD (84 atoms): 1,074 s on 16 vCPUs (Intel Xeon).", "a search for a step's saddles with the learned potential PET-MAD, 2 runs (84 atoms): 1,133 to 2,580 s each on 16 vCPUs (AMD EPYC, Intel Xeon).", "rev-vdW-DF2 search for a saddle and its ends in our DFT code, with the learned potential PET-MAD choosing the steps, 3 runs (84 atoms): 654 to 3,249 s each on 16 vCPUs (AMD EPYC, Intel Xeon).", "rev-vdW-DF2 relaxation of a slab in our DFT code (72 atoms): 37 s on 16 vCPUs (AMD EPYC).", "rev-vdW-DF2 single point on a slab in our DFT code, with a search for lower electronic states, 3 runs (72 to 84 atoms): 23 to 2,203 s each on 16 vCPUs (AMD EPYC, Intel Xeon).", "r²SCAN+rVV10 single point on a slab in our DFT code, with a search for lower electronic states, 2 runs (72 to 84 atoms): 120 to 262 s each on 16 vCPUs (AMD EPYC, Intel Xeon).", "optB88-vdW single point on a slab in our DFT code, with a search for lower electronic states, 2 runs (72 to 84 atoms): 48 to 86 s each on 16 vCPUs (AMD EPYC).", "RPBE single point on a slab in our DFT code, with a search for lower electronic states, 2 runs (72 to 84 atoms): 37 to 76 s each on 16 vCPUs (AMD EPYC).", "searches for saddles and their ends with a learned potential, and not DFT (84 atoms): 40 s on one shared H100.", "rev-vdW-DF2 force constants of an adsorbate by finite differences in our DFT code, 2 runs (84 atoms): 726 to 1,430 s each on 16 vCPUs (AMD EPYC, Intel Xeon)."]}